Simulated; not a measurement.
{"formula": "SrIrSi", "space_group": "P2_13", "property": "plasma frequency and Fermi velocity", "method": {"name": "r²SCAN", "program": "The DFT code and BoltzTraP2 26.3.1", "known_error": "In our tests on 28 metals, its plasma frequencies missed the measured ones by 13% in the median and were mostly too high, most of all in the magnets Fe and FeSn, at 1.7 and 2.6 times the measured."}, "notes": ["BoltzTraP2 interpolated the bands from 48 irreducible k-points. The sums over the Fermi surface are at 300 K, without spin–orbit coupling. The plasma frequency is Drude's, unscreened. All electrons are taken to have one mean free path λ, which isn't calculated. Correlations that make electrons heavier are left out."], "values": {"plasma_frequency_eV": 3.52, "rms_fermi_velocity_1e5_m_per_s": 3.79, "resistivity_times_mean_free_path_1e-16_ohm_m2": 17.4}, "structure": {"cell": {"a": 6.479}, "sites": [["Sr", "4a", 0.1098, 0.1098, 0.1098], ["Ir", "4a", 0.8382, 0.8382, 0.8382], ["Si", "4a", 0.4028, 0.4028, 0.4028]], "relaxed_in": "r²SCAN", "starting_structure": "a calculated one from the Alexandria database"}, "ground_state": {"method": "r²SCAN", "program": "dft", "energy_above_hull_meV_per_atom": 33, "magnetic_order": "none"}, "notes_on_the_results": {"notes": ["On their own k-mesh, these sums have 0.75 states per eV and atom at the Fermi level.", "The remaining notes are on the crystal's structure and ground state.", "The crystal lies 33 meV per atom above another structure of this formula, one from OQMD in space group P4/nmm."]}, "run_times": {"this_property": ["r²SCAN single point with band energies (12 atoms, 250 k-points, bands at 22 k-points): 23 s on 4 vCPUs (AMD EPYC).", "r²SCAN single point with band energies, 2 runs (12 atoms, 250 k-points): 10 s (bands at 48 k-points) and 26 s (bands at 320 k-points) on 16 vCPUs (AMD EPYC).", "BoltzTraP2, band interpolation and Boltzmann transport, 2 runs (12 atoms, 6 bands): 4 s (48 irreducible k-points) and 5 s (22 irreducible k-points) on 4 vCPUs (AMD EPYC).", "Together these used 12 vCPU-minutes."]}}